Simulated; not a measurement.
{"material": "amorphous Hf₀.₇Si₀.₃O₂ on 4H-SiC", "family": "amorphous insulators on GaN and silicon carbide", "design": {"channel": "4H-SiC", "host": "Hf", "guest": "Si", "share": 0.3, "nitrogen": 0}, "what": "one periodic stack of amorphous Hf₀.₇Si₀.₃O₂ and 4H-SiC(0001), with two interfaces", "formula": "Hf23C120H24O78Si130", "method": "Quenched from the melt with the learned potential PET-MAD, and partly relaxed in r²SCAN with the channel's inner planes held. The barriers use this stack's line-up, HSE06 edges for the channel, and dielectric-dependent PBE0 edges for the vibrating glass. The channel is two mirrored halves, whose backs are capped with hydrogen and face each other across a gap.", "check_against_measurements": {"summary": "Barriers for holes were compared with 18 photoemission values from three groups, mostly of simple oxides on GaN. A change of insulator within one group's values was 0.63 eV off, against 1.03 eV for predicting no change, but among the metal oxides alone it was hardly better than predicting no change. Barriers for electrons failed the same check (1.6 eV off, no better than no change), and oxynitrides, the interface's own dipole and the other properties are unchecked.", "properties": {"barrier for holes": {"bar": "missed, with an error in a change of 0.63 eV, where 0.5 was allowed and predicting no change gives 1.03", "least_change_taken_as_resolved": "0.65 eV"}}, "failed": {"barrier for electrons": "an error in a change of 1.63 eV, against a bar of 0.50 and 1.60 for predicting no change"}}, "known_limit": "Against 12 measured cases on GaN and SiC, ten of this method's conduction edges were within about 0.8 eV, as often high as low. MgO's was about 3 eV too low, and that of an oxide of Al and Ti 1.5 eV too high. So a change in the barrier for electrons between insulators was no better than predicting none.", "caveats": ["By our own rule, a cell is partly crystallised if its cations' strongest Bragg peak is over half a perfect crystal's. Glassy ones have 0.15 to 0.4 of it, and some lie between.", "The hybrid's gaps of these glasses can miss those of real films by about 2 eV either way. Silica's is 9.9 eV against a measured 8.9 (Afanas'ev and Stesmans, 2000), and MgO's barriers on GaN are 2.3 eV for holes and 0.1 for electrons, against a measured 1.2 and 2.8 (Supardan and colleagues, 2019)."], "against_photoemission": "This very pair wasn't compared. In the check's HfO₂ on 4H-SiC, the insulator's conduction edge over the channel's valence edge is 0.23 eV above one group's measured value, and the barrier for holes is 0.57 eV above one group's measured value. This design may miss by another amount.", "quench_ps": 13.8, "partly_crystallised": false, "strongest_bragg_peak_of_the_cations": 0.265, "barriers_ev": {"electrons": 1.226, "holes": 2.538}, "r2scan_gap_at_one_k_point_ev": 2.879, "largest_force_left_ev_angstrom": 0.126, "structure_from_learned_potential": {"lattice_angstrom": [[9.228, 5.328, 0.0], [-9.228, 5.328, 0.0], [0.0, 0.0, 45.343]], "sites_fractional": [["Si", 0.9968, 0.5006, 0.6042], ["Si", 0.1669, 0.8306, 0.6047], ["Si", 0.9979, 0.9983, 0.6043], ["Si", 0.1594, 0.3277, 0.6053], ["Si", 0.3315, 0.6653, 0.6058], ["Si", 0.3281, 0.1612, 0.6045], ["Si", 0.4958, 0.4984, 0.6038], ["Si", 0.6633, 0.8334, 0.6051], ["Si", 0.4986, 0.0037, 0.6026], ["Si", 0.6656, 0.3345, 0.6038], ["Si", 0.8283, 0.6644, 0.6056], ["Si", 0.8315, 0.1634, 0.6028], ["C", 0.1663, 0.6652, 0.5906], ["C", 0.3302, 0.9975, 0.5897], ["C", 0.1635, 0.1651, 0.5905], ["C", 0.3266, 0.4962, 0.5916], ["C", 0.4978, 0.8331, 0.5911], ["C", 0.496, 0.3305, 0.5909], ["C", 0.6642, 0.6675, 0.5908], ["C", 0.8306, 0.9964, 0.5901], ["C", 0.6678, 0.1681, 0.5899], ["C", 0.831, 0.5014, 0.5902], ["C", 0.9982, 0.8312, 0.5919], ["C", 0.9968, 0.3322, 0.5907], ["Si", 0.167, 0.6667, 0.5491], ["Si", 0.3324, 0.9993, 0.5486], ["Si", 0.1663, 0.1666, 0.5489], ["Si", 0.3315, 0.499, 0.5494], ["Si", 0.4994, 0.8328, 0.5491], ["Si", 0.4992, 0.3328, 0.5491], ["Si", 0.6667, 0.6672, 0.5491], ["Si", 0.8326, 0.9989, 0.5486], ["Si", 0.6673, 0.1673, 0.5484], ["Si", 0.8328, 0.5007, 0.5489], ["Si", 0.9996, 0.8328, 0.5494], ["Si", 0.9996, 0.3332, 0.5489], ["C", 0.1667, 0.5, 0.5351], ["C", 0.3333, 0.8333, 0.5351], ["C", 0.1667, 1.0, 0.5351], ["C", 0.3333, 0.3333, 0.5351], ["C", 0.5, 0.6667, 0.5351], ["C", 0.5, 0.1667, 0.5351], ["C", 0.6667, 0.5, 0.5351], ["C", 0.8333, 0.8333, 0.5351], ["C", 0.6667, 1.0, 0.5351], ["C", 0.8333, 0.3333, 0.5351], ["C", 0.0, 0.6667, 0.5351], ["C", 0.0, 0.1667, 0.5351], ["Si", 0.1667, 0.5, 0.4933], ["Si", 0.3333, 0.8333, 0.4933], ["Si", 0.1667, 1.0, 0.4933], ["Si", 0.3333, 0.3333, 0.4933], ["Si", 0.5, 0.6667, 0.4933], ["Si", 0.5, 0.1667, 0.4933], ["Si", 0.6667, 0.5, 0.4933], ["Si", 0.8333, 0.8333, 0.4933], ["Si", 0.6667, 1.0, 0.4933], ["Si", 0.8333, 0.3333, 0.4933], ["Si", 0.0, 0.6667, 0.4933], ["Si", 0.0, 0.1667, 0.4933], ["C", 0.1667, 0.6667, 0.4794], ["C", 0.3333, 0.0, 0.4794], ["C", 0.1667, 0.1667, 0.4794], ["C", 0.3333, 0.5, 0.4794], ["C", 0.5, 0.8333, 0.4794], ["C", 0.5, 0.3333, 0.4794], ["C", 0.6667, 0.6667, 0.4794], ["C", 0.8333, 0.0, 0.4794], ["C", 0.6667, 0.1667, 0.4794], ["C", 0.8333, 0.5, 0.4794], ["C", 0.0, 0.8333, 0.4794], ["C", 0.0, 0.3333, 0.4794], ["Si", 0.1667, 0.6667, 0.4378], ["Si", 0.3333, 0.0, 0.4378], ["Si", 0.1667, 0.1667, 0.4378], ["Si", 0.3333, 0.5, 0.4378], ["Si", 0.5, 0.8333, 0.4378], ["Si", 0.5, 0.3333, 0.4378], ["Si", 0.6667, 0.6667, 0.4378], ["Si", 0.8333, 0.0, 0.4378], ["Si", 0.6667, 0.1667, 0.4378], ["Si", 0.8333, 0.5, 0.4378], ["Si", 0.0, 0.8333, 0.4378], ["Si", 0.0, 0.3333, 0.4378], ["C", 1.0, 0.5, 0.424], ["C", 0.1667, 0.8333, 0.424], ["C", 0.0, 0.0, 0.424], ["C", 0.1667, 0.3333, 0.424], ["C", 0.3333, 0.6667, 0.424], ["C", 0.3333, 0.1667, 0.424], ["C", 0.5, 0.5, 0.424], ["C", 0.6667, 0.8333, 0.424], ["C", 0.5, 1.0, 0.424], ["C", 0.6667, 0.3333, 0.424], ["C", 0.8333, 0.6667, 0.424], ["C", 0.8333, 0.1667, 0.424], ["Si", 1.0, 0.5, 0.3823], ["Si", 0.1667, 0.8333, 0.3823], ["Si", 0.0, 0.0, 0.3823], ["Si", 0.1667, 0.3333, 0.3823], ["Si", 0.3333, 0.6667, 0.3823], ["Si", 0.3333, 0.1667, 0.3823], ["Si", 0.5, 0.5, 0.3823], ["Si", 0.6667, 0.8333, 0.3823], ["Si", 0.5, 1.0, 0.3823], ["Si", 0.6667, 0.3333, 0.3823], ["Si", 0.8333, 0.6667, 0.3823], ["Si", 0.8333, 0.1667, 0.3823], ["C", 0.1667, 0.6667, 0.3683], ["C", 0.3333, 0.0, 0.3683], ["C", 0.1667, 0.1667, 0.3683], ["C", 0.3333, 0.5, 0.3683], ["C", 0.5, 0.8333, 0.3683], ["C", 0.5, 0.3333, 0.3683], ["C", 0.6667, 0.6667, 0.3683], ["C", 0.8333, 0.0, 0.3683], ["C", 0.6667, 0.1667, 0.3683], ["C", 0.8333, 0.5, 0.3683], ["C", 0.0, 0.8333, 0.3683], ["C", 0.0, 0.3333, 0.3683], ["H", 0.1667, 0.6667, 0.3448], ["H", 0.3333, 0.0, 0.3448], ["H", 0.1667, 0.1667, 0.3448], ["H", 0.3333, 0.5, 0.3448], ["H", 0.5, 0.8333, 0.3448], ["H", 0.5, 0.3333, 0.3448], ["H", 0.6667, 0.6667, 0.3448], ["H", 0.8333, 0.0, 0.3448], ["H", 0.6667, 0.1667, 0.3448], ["H", 0.8333, 0.5, 0.3448], ["H", 0.0, 0.8333, 0.3448], ["H", 0.0, 0.3333, 0.3448], ["Si", 0.9961, 0.4996, 0.9979], ["Si", 0.1687, 0.8355, 0.9987], ["Si", 0.0002, 0.0032, 0.9997], ["Si", 0.1669, 0.337, 0.0], ["Si", 0.3336, 0.6686, 0.9994], ["Si", 0.3336, 0.1689, 0.0013], ["Si", 0.4997, 0.4997, 0.0013], ["Si", 0.6661, 0.8315, 0.9995], ["Si", 0.4991, 0.0041, 0.9994], ["Si", 0.6652, 0.3338, 0.0008], ["Si", 0.834, 0.67, 0.0001], ["Si", 0.8337, 0.1664, 0.9999], ["C", 0.165, 0.6661, 0.0124], ["C", 0.3334, 0.0009, 0.0141], ["C", 0.1666, 0.1689, 0.0135], ["C", 0.3332, 0.5029, 0.014], ["C", 0.5005, 0.8367, 0.0125], ["C", 0.4999, 0.3341, 0.015], ["C", 0.6666, 0.6674, 0.0144], ["C", 0.832, 0.9985, 0.0137], ["C", 0.6664, 0.1668, 0.0136], ["C", 0.8323, 0.5013, 0.013], ["C", 0.0029, 0.8369, 0.0132], ["C", 0.9991, 0.3356, 0.0136], ["Si", 0.166, 0.666, 0.0548], ["Si", 0.3333, 0.9998, 0.0556], ["Si", 0.1664, 0.1669, 0.0554], ["Si", 0.3329, 0.5006, 0.0555], ["Si", 0.5002, 0.8343, 0.0551], ["Si", 0.5001, 0.3335, 0.056], ["Si", 0.6669, 0.6671, 0.0557], ["Si", 0.833, 0.9994, 0.0553], ["Si", 0.6664, 0.1663, 0.0554], ["Si", 0.8333, 0.5001, 0.0552], ["Si", 0.0008, 0.8343, 0.0551], ["Si", 0.9999, 0.3343, 0.0552], ["C", 0.1667, 0.5, 0.0693], ["C", 0.3333, 0.8333, 0.0693], ["C", 0.1667, 1.0, 0.0693], ["C", 0.3333, 0.3333, 0.0693], ["C", 0.5, 0.6667, 0.0693], ["C", 0.5, 0.1667, 0.0693], ["C", 0.6667, 0.5, 0.0693], ["C", 0.8333, 0.8333, 0.0693], ["C", 0.6667, 1.0, 0.0693], ["C", 0.8333, 0.3333, 0.0693], ["C", 0.0, 0.6667, 0.0693], ["C", 0.0, 0.1667, 0.0693], ["Si", 0.1667, 0.5, 0.1111], ["Si", 0.3333, 0.8333, 0.1111], ["Si", 0.1667, 1.0, 0.1111], ["Si", 0.3333, 0.3333, 0.1111], ["Si", 0.5, 0.6667, 0.1111], ["Si", 0.5, 0.1667, 0.1111], ["Si", 0.6667, 0.5, 0.1111], ["Si", 0.8333, 0.8333, 0.1111], ["Si", 0.6667, 1.0, 0.1111], ["Si", 0.8333, 0.3333, 0.1111], ["Si", 0.0, 0.6667, 0.1111], ["Si", 0.0, 0.1667, 0.1111], ["C", 0.1667, 0.6667, 0.125], ["C", 0.3333, 0.0, 0.125], ["C", 0.1667, 0.1667, 0.125], ["C", 0.3333, 0.5, 0.125], ["C", 0.5, 0.8333, 0.125], ["C", 0.5, 0.3333, 0.125], ["C", 0.6667, 0.6667, 0.125], ["C", 0.8333, 0.0, 0.125], ["C", 0.6667, 0.1667, 0.125], ["C", 0.8333, 0.5, 0.125], ["C", 0.0, 0.8333, 0.125], ["C", 0.0, 0.3333, 0.125], ["Si", 0.1667, 0.6667, 0.1666], ["Si", 0.3333, 0.0, 0.1666], ["Si", 0.1667, 0.1667, 0.1666], ["Si", 0.3333, 0.5, 0.1666], ["Si", 0.5, 0.8333, 0.1666], ["Si", 0.5, 0.3333, 0.1666], ["Si", 0.6667, 0.6667, 0.1666], ["Si", 0.8333, 0.0, 0.1666], ["Si", 0.6667, 0.1667, 0.1666], ["Si", 0.8333, 0.5, 0.1666], ["Si", 0.0, 0.8333, 0.1666], ["Si", 0.0, 0.3333, 0.1666], ["C", 1.0, 0.5, 0.1804], ["C", 0.1667, 0.8333, 0.1804], ["C", 0.0, 0.0, 0.1804], ["C", 0.1667, 0.3333, 0.1804], ["C", 0.3333, 0.6667, 0.1804], ["C", 0.3333, 0.1667, 0.1804], ["C", 0.5, 0.5, 0.1804], ["C", 0.6667, 0.8333, 0.1804], ["C", 0.5, 1.0, 0.1804], ["C", 0.6667, 0.3333, 0.1804], ["C", 0.8333, 0.6667, 0.1804], ["C", 0.8333, 0.1667, 0.1804], ["Si", 1.0, 0.5, 0.2221], ["Si", 0.1667, 0.8333, 0.2221], ["Si", 0.0, 0.0, 0.2221], ["Si", 0.1667, 0.3333, 0.2221], ["Si", 0.3333, 0.6667, 0.2221], ["Si", 0.3333, 0.1667, 0.2221], ["Si", 0.5, 0.5, 0.2221], ["Si", 0.6667, 0.8333, 0.2221], ["Si", 0.5, 1.0, 0.2221], ["Si", 0.6667, 0.3333, 0.2221], ["Si", 0.8333, 0.6667, 0.2221], ["Si", 0.8333, 0.1667, 0.2221], ["C", 0.1667, 0.6667, 0.236], ["C", 0.3333, 0.0, 0.236], ["C", 0.1667, 0.1667, 0.236], ["C", 0.3333, 0.5, 0.236], ["C", 0.5, 0.8333, 0.236], ["C", 0.5, 0.3333, 0.236], ["C", 0.6667, 0.6667, 0.236], ["C", 0.8333, 0.0, 0.236], ["C", 0.6667, 0.1667, 0.236], ["C", 0.8333, 0.5, 0.236], ["C", 0.0, 0.8333, 0.236], ["C", 0.0, 0.3333, 0.236], ["H", 0.1667, 0.6667, 0.2596], ["H", 0.3333, 0.0, 0.2596], ["H", 0.1667, 0.1667, 0.2596], ["H", 0.3333, 0.5, 0.2596], ["H", 0.5, 0.8333, 0.2596], ["H", 0.5, 0.3333, 0.2596], ["H", 0.6667, 0.6667, 0.2596], ["H", 0.8333, 0.0, 0.2596], ["H", 0.6667, 0.1667, 0.2596], ["H", 0.8333, 0.5, 0.2596], ["H", 0.0, 0.8333, 0.2596], ["H", 0.0, 0.3333, 0.2596], ["Hf", 0.9981, 0.9487, 0.7133], ["O", 0.8168, 0.663, 0.642], ["O", 0.6792, 0.835, 0.8665], ["O", 0.1717, 0.8266, 0.6409], ["O", 0.9702, 0.8219, 0.9069], ["Hf", 0.6421, 0.7847, 0.7304], ["Hf", 0.3833, 0.2812, 0.8941], ["O", 0.9809, 0.4984, 0.9619], ["O", 0.6743, 0.6872, 0.9125], ["O", 0.2048, 0.109, 0.6981], ["O", 0.6381, 0.9619, 0.7115], ["O", 0.2398, 0.1316, 0.8601], ["Si", 0.9266, 0.6827, 0.8871], ["O", 0.1634, 0.2186, 0.9056], ["O", 0.9197, 0.9744, 0.8002], ["O", 0.6458, 0.3948, 0.7822], ["Si", 0.5821, 0.2407, 0.7648], ["O", 0.8969, 0.0968, 0.8549], ["O", 0.8021, 0.6394, 0.8602], ["O", 0.1919, 0.1577, 0.7872], ["O", 0.8364, 0.9692, 0.7401], ["O", 0.4882, 0.6846, 0.6913], ["O", 0.6707, 0.3388, 0.6394], ["O", 0.3504, 0.6821, 0.9628], ["O", 0.4602, 0.05, 0.8425], ["Hf", 0.6474, 0.6423, 0.6679], ["O", 0.4025, 0.8736, 0.6813], ["O", 0.6508, 0.0438, 0.8811], ["O", 0.1623, 0.3341, 0.9643], ["O", 0.089, 0.8408, 0.6925], ["O", 0.5659, 0.4534, 0.6918], ["Hf", 0.8456, 0.8342, 0.9374], ["Si", 0.7716, 0.9976, 0.8801], ["Hf", 0.031, 0.6419, 0.6737], ["O", 0.7922, 0.7892, 0.6976], ["Hf", 0.5842, 0.6021, 0.8709], ["O", 0.4722, 0.169, 0.69], ["Si", 0.0688, 0.9852, 0.7872], ["O", 0.9669, 0.342, 0.9155], ["O", 0.7532, 0.1981, 0.6869], ["Hf", 0.1918, 0.5479, 0.835], ["O", 0.5093, 0.0271, 0.6382], ["Hf", 0.4938, 0.7083, 0.8024], ["O", 0.2883, 0.5357, 0.7958], ["O", 0.3526, 0.1725, 0.9652], ["Hf", 0.4918, 0.6356, 0.9367], ["O", 0.8406, 0.6875, 0.9646], ["O", 0.5208, 0.784, 0.763], ["Hf", 0.186, 0.3317, 0.7743], ["Hf", 0.8154, 0.1426, 0.7263], ["Hf", 0.8897, 0.1417, 0.8071], ["O", 0.4893, 0.0233, 0.9615], ["Hf", 0.3824, 0.2917, 0.7125], ["O", 0.1693, 0.4274, 0.8687], ["Si", 0.9872, 0.1514, 0.6555], ["O", 0.6366, 0.6061, 0.7485], ["O", 0.8503, 0.6593, 0.7862], ["O", 0.2753, 0.3685, 0.7357], ["O", 0.7372, 0.1892, 0.8156], ["Hf", 0.4776, 0.8555, 0.8675], ["O", 0.1887, 0.6138, 0.6903], ["Hf", 0.6773, 0.3376, 0.6816], ["O", 0.9958, 0.5103, 0.6395], ["Hf", 0.1079, 0.2256, 0.8635], ["O", 0.8423, 0.164, 0.9646], ["Si", 0.5677, 0.0678, 0.8156], ["O", 0.1869, 0.8391, 0.9629], ["O", 0.6616, 0.814, 0.9628], ["O", 0.0098, 0.5372, 0.8212], ["O", 0.0834, 0.2974, 0.8194], ["O", 0.0583, 0.9297, 0.7537], ["Si", 0.6796, 0.5614, 0.7791], ["O", 0.1255, 0.2974, 0.6418], ["O", 0.1489, 0.6282, 0.9165], ["O", 0.4854, 0.2007, 0.9163], ["O", 0.9922, 0.0108, 0.9629], ["O", 0.5735, 0.9157, 0.8188], ["O", 0.4541, 0.2368, 0.7455], ["O", 0.3266, 0.9122, 0.8913], ["O", 0.4998, 0.5118, 0.639], ["O", 0.107, 0.8911, 0.8125], ["Si", 0.4973, 0.1798, 0.9508], ["O", 0.9928, 0.013, 0.6409], ["Hf", 0.0056, 0.2039, 0.937], ["O", 0.3402, 0.6665, 0.6418], ["O", 0.31, 0.1357, 0.6397], ["Hf", 0.2483, 0.9425, 0.853], ["O", 0.0628, 0.7483, 0.8638], ["O", 0.4947, 0.4995, 0.9657], ["O", 0.5102, 0.3944, 0.862], ["O", 0.8856, 0.5386, 0.9062], ["O", 0.6596, 0.8403, 0.6426], ["Hf", 0.9457, 0.6756, 0.8235], ["Hf", 0.3015, 0.809, 0.9312], ["O", 0.601, 0.603, 0.806], ["O", 0.8572, 0.511, 0.6951], ["O", 0.957, 0.1211, 0.6908], ["Hf", 0.6267, 0.994, 0.6683], ["O", 0.6442, 0.3126, 0.9647], ["O", 0.4243, 0.4841, 0.9042], ["O", 0.4359, 0.6457, 0.8487], ["O", 0.5017, 0.0989, 0.7863], ["O", 0.4521, 0.7693, 0.909], ["O", 0.8385, 0.1432, 0.6398], ["Hf", 0.291, 0.0009, 0.6721], ["O", 0.8591, 0.0146, 0.9106], ["Si", 0.3504, 0.7007, 0.6773], ["Si", 0.991, 0.4969, 0.9257], ["O", 0.9708, 0.2363, 0.7652], ["O", 0.7049, 0.2267, 0.7459], ["O", 0.2896, 0.7686, 0.8392]]}, "structure_after_r2scan": {"lattice_angstrom": [[9.228, 5.328, 0.0], [-9.228, 5.328, 0.0], [0.0, 0.0, 45.343]], "sites_fractional": [["Si", 0.9986, 0.5006, 0.6042], ["Si", 0.1682, 0.8302, 0.6046], ["Si", 0.9995, 0.9983, 0.6041], ["Si", 0.1611, 0.328, 0.6051], ["Si", 0.3332, 0.6653, 0.6058], ["Si", 0.3295, 0.1613, 0.6045], ["Si", 0.4972, 0.4982, 0.604], ["Si", 0.6648, 0.8336, 0.6049], ["Si", 0.499, 0.0033, 0.6028], ["Si", 0.6676, 0.3345, 0.6036], ["Si", 0.8301, 0.6644, 0.6052], ["Si", 0.8333, 0.1637, 0.6027], ["C", 0.1678, 0.665, 0.5907], ["C", 0.3313, 0.9976, 0.5897], ["C", 0.1652, 0.1653, 0.5905], ["C", 0.3286, 0.4965, 0.5917], ["C", 0.4987, 0.8334, 0.5912], ["C", 0.4975, 0.3306, 0.591], ["C", 0.6652, 0.6673, 0.5908], ["C", 0.832, 0.9967, 0.59], ["C", 0.6686, 0.1674, 0.5901], ["C", 0.8327, 0.501, 0.5902], ["C", 0.9997, 0.8314, 0.5919], ["C", 0.9982, 0.3324, 0.5907], ["Si", 0.1673, 0.6665, 0.5491], ["Si", 0.3326, 0.9992, 0.5486], ["Si", 0.1666, 0.1666, 0.5489], ["Si", 0.3316, 0.4989, 0.5494], ["Si", 0.4995, 0.8329, 0.5492], ["Si", 0.4993, 0.3327, 0.5491], ["Si", 0.6668, 0.6672, 0.5491], ["Si", 0.8328, 0.9988, 0.5486], ["Si", 0.6674, 0.1671, 0.5485], ["Si", 0.8332, 0.5005, 0.5489], ["Si", 0.9999, 0.8329, 0.5494], ["Si", 0.9998, 0.3334, 0.5489], ["C", 0.1667, 0.5, 0.5351], ["C", 0.3333, 0.8333, 0.5351], ["C", 0.1667, 1.0, 0.5351], ["C", 0.3333, 0.3333, 0.5351], ["C", 0.5, 0.6667, 0.5351], ["C", 0.5, 0.1667, 0.5351], ["C", 0.6667, 0.5, 0.5351], ["C", 0.8333, 0.8333, 0.5351], ["C", 0.6667, 1.0, 0.5351], ["C", 0.8333, 0.3333, 0.5351], ["C", 0.0, 0.6667, 0.5351], ["C", 0.0, 0.1667, 0.5351], ["Si", 0.1667, 0.5, 0.4933], ["Si", 0.3333, 0.8333, 0.4933], ["Si", 0.1667, 1.0, 0.4933], ["Si", 0.3333, 0.3333, 0.4933], ["Si", 0.5, 0.6667, 0.4933], ["Si", 0.5, 0.1667, 0.4933], ["Si", 0.6667, 0.5, 0.4933], ["Si", 0.8333, 0.8333, 0.4933], ["Si", 0.6667, 1.0, 0.4933], ["Si", 0.8333, 0.3333, 0.4933], ["Si", 0.0, 0.6667, 0.4933], ["Si", 0.0, 0.1667, 0.4933], ["C", 0.1667, 0.6667, 0.4794], ["C", 0.3333, 0.0, 0.4794], ["C", 0.1667, 0.1667, 0.4794], ["C", 0.3333, 0.5, 0.4794], ["C", 0.5, 0.8333, 0.4794], ["C", 0.5, 0.3333, 0.4794], ["C", 0.6667, 0.6667, 0.4794], ["C", 0.8333, 0.0, 0.4794], ["C", 0.6667, 0.1667, 0.4794], ["C", 0.8333, 0.5, 0.4794], ["C", 0.0, 0.8333, 0.4794], ["C", 0.0, 0.3333, 0.4794], ["Si", 0.1667, 0.6667, 0.4378], ["Si", 0.3333, 0.0, 0.4378], ["Si", 0.1667, 0.1667, 0.4378], ["Si", 0.3333, 0.5, 0.4378], ["Si", 0.5, 0.8333, 0.4378], ["Si", 0.5, 0.3333, 0.4378], ["Si", 0.6667, 0.6667, 0.4378], ["Si", 0.8333, 0.0, 0.4378], ["Si", 0.6667, 0.1667, 0.4378], ["Si", 0.8333, 0.5, 0.4378], ["Si", 0.0, 0.8333, 0.4378], ["Si", 0.0, 0.3333, 0.4378], ["C", 1.0, 0.5, 0.424], ["C", 0.1667, 0.8333, 0.424], ["C", 0.0, 0.0, 0.424], ["C", 0.1667, 0.3333, 0.424], ["C", 0.3333, 0.6667, 0.424], ["C", 0.3333, 0.1667, 0.424], ["C", 0.5, 0.5, 0.424], ["C", 0.6667, 0.8333, 0.424], ["C", 0.5, 1.0, 0.424], ["C", 0.6667, 0.3333, 0.424], ["C", 0.8333, 0.6667, 0.424], ["C", 0.8333, 0.1667, 0.424], ["Si", 1.0, 0.5, 0.3823], ["Si", 0.1667, 0.8333, 0.3823], ["Si", 0.0, 0.0, 0.3823], ["Si", 0.1667, 0.3333, 0.3823], ["Si", 0.3333, 0.6667, 0.3823], ["Si", 0.3333, 0.1667, 0.3823], ["Si", 0.5, 0.5, 0.3823], ["Si", 0.6667, 0.8333, 0.3823], ["Si", 0.5, 1.0, 0.3823], ["Si", 0.6667, 0.3333, 0.3823], ["Si", 0.8333, 0.6667, 0.3823], ["Si", 0.8333, 0.1667, 0.3823], ["C", 0.1667, 0.6667, 0.3683], ["C", 0.3333, 0.0, 0.3683], ["C", 0.1667, 0.1667, 0.3683], ["C", 0.3333, 0.5, 0.3683], ["C", 0.5, 0.8333, 0.3683], ["C", 0.5, 0.3333, 0.3683], ["C", 0.6667, 0.6667, 0.3683], ["C", 0.8333, 0.0, 0.3683], ["C", 0.6667, 0.1667, 0.3683], ["C", 0.8333, 0.5, 0.3683], ["C", 0.0, 0.8333, 0.3683], ["C", 0.0, 0.3333, 0.3683], ["H", 0.1667, 0.6667, 0.3448], ["H", 0.3333, 0.0, 0.3448], ["H", 0.1667, 0.1667, 0.3448], ["H", 0.3333, 0.5, 0.3448], ["H", 0.5, 0.8333, 0.3448], ["H", 0.5, 0.3333, 0.3448], ["H", 0.6667, 0.6667, 0.3448], ["H", 0.8333, 0.0, 0.3448], ["H", 0.6667, 0.1667, 0.3448], ["H", 0.8333, 0.5, 0.3448], ["H", 0.0, 0.8333, 0.3448], ["H", 0.0, 0.3333, 0.3448], ["Si", 0.997, 0.4991, 0.9983], ["Si", 0.1697, 0.8348, 0.9989], ["Si", 0.0009, 0.0026, 1.0], ["Si", 0.1673, 0.3361, 0.0003], ["Si", 0.3342, 0.6678, 0.9997], ["Si", 0.3346, 0.1684, 0.0014], ["Si", 0.5, 0.4989, 0.0015], ["Si", 0.6668, 0.831, 0.9997], ["Si", 0.5, 0.0036, 0.9998], ["Si", 0.666, 0.3334, 0.0011], ["Si", 0.8345, 0.669, 0.0003], ["Si", 0.8345, 0.1663, 1.0], ["C", 0.1657, 0.6655, 0.0125], ["C", 0.3338, 0.0005, 0.0142], ["C", 0.1675, 0.1683, 0.0135], ["C", 0.3335, 0.5021, 0.014], ["C", 0.5011, 0.8363, 0.0126], ["C", 0.5005, 0.3338, 0.0151], ["C", 0.6671, 0.6667, 0.0145], ["C", 0.8325, 0.9983, 0.0138], ["C", 0.6675, 0.1666, 0.0138], ["C", 0.833, 0.5007, 0.0132], ["C", 0.0035, 0.8362, 0.0132], ["C", 0.9997, 0.3353, 0.0136], ["Si", 0.1661, 0.6659, 0.0548], ["Si", 0.3332, 0.9997, 0.0556], ["Si", 0.1666, 0.1667, 0.0554], ["Si", 0.3328, 0.5004, 0.0555], ["Si", 0.5004, 0.8342, 0.0551], ["Si", 0.5002, 0.3335, 0.0561], ["Si", 0.6669, 0.6668, 0.0557], ["Si", 0.8329, 0.9992, 0.0553], ["Si", 0.6666, 0.1662, 0.0555], ["Si", 0.8332, 0.4999, 0.0552], ["Si", 0.001, 0.8342, 0.0551], ["Si", 0.9999, 0.3341, 0.0552], ["C", 0.1667, 0.5, 0.0693], ["C", 0.3333, 0.8333, 0.0693], ["C", 0.1667, 1.0, 0.0693], ["C", 0.3333, 0.3333, 0.0693], ["C", 0.5, 0.6667, 0.0693], ["C", 0.5, 0.1667, 0.0693], ["C", 0.6667, 0.5, 0.0693], ["C", 0.8333, 0.8333, 0.0693], ["C", 0.6667, 1.0, 0.0693], ["C", 0.8333, 0.3333, 0.0693], ["C", 0.0, 0.6667, 0.0693], ["C", 0.0, 0.1667, 0.0693], ["Si", 0.1667, 0.5, 0.1111], ["Si", 0.3333, 0.8333, 0.1111], ["Si", 0.1667, 1.0, 0.1111], ["Si", 0.3333, 0.3333, 0.1111], ["Si", 0.5, 0.6667, 0.1111], ["Si", 0.5, 0.1667, 0.1111], ["Si", 0.6667, 0.5, 0.1111], ["Si", 0.8333, 0.8333, 0.1111], ["Si", 0.6667, 1.0, 0.1111], ["Si", 0.8333, 0.3333, 0.1111], ["Si", 0.0, 0.6667, 0.1111], ["Si", 0.0, 0.1667, 0.1111], ["C", 0.1667, 0.6667, 0.125], ["C", 0.3333, 0.0, 0.125], ["C", 0.1667, 0.1667, 0.125], ["C", 0.3333, 0.5, 0.125], ["C", 0.5, 0.8333, 0.125], ["C", 0.5, 0.3333, 0.125], ["C", 0.6667, 0.6667, 0.125], ["C", 0.8333, 0.0, 0.125], ["C", 0.6667, 0.1667, 0.125], ["C", 0.8333, 0.5, 0.125], ["C", 0.0, 0.8333, 0.125], ["C", 0.0, 0.3333, 0.125], ["Si", 0.1667, 0.6667, 0.1666], ["Si", 0.3333, 0.0, 0.1666], ["Si", 0.1667, 0.1667, 0.1666], ["Si", 0.3333, 0.5, 0.1666], ["Si", 0.5, 0.8333, 0.1666], ["Si", 0.5, 0.3333, 0.1666], ["Si", 0.6667, 0.6667, 0.1666], ["Si", 0.8333, 0.0, 0.1666], ["Si", 0.6667, 0.1667, 0.1666], ["Si", 0.8333, 0.5, 0.1666], ["Si", 0.0, 0.8333, 0.1666], ["Si", 0.0, 0.3333, 0.1666], ["C", 1.0, 0.5, 0.1804], ["C", 0.1667, 0.8333, 0.1804], ["C", 0.0, 0.0, 0.1804], ["C", 0.1667, 0.3333, 0.1804], ["C", 0.3333, 0.6667, 0.1804], ["C", 0.3333, 0.1667, 0.1804], ["C", 0.5, 0.5, 0.1804], ["C", 0.6667, 0.8333, 0.1804], ["C", 0.5, 1.0, 0.1804], ["C", 0.6667, 0.3333, 0.1804], ["C", 0.8333, 0.6667, 0.1804], ["C", 0.8333, 0.1667, 0.1804], ["Si", 1.0, 0.5, 0.2221], ["Si", 0.1667, 0.8333, 0.2221], ["Si", 0.0, 0.0, 0.2221], ["Si", 0.1667, 0.3333, 0.2221], ["Si", 0.3333, 0.6667, 0.2221], ["Si", 0.3333, 0.1667, 0.2221], ["Si", 0.5, 0.5, 0.2221], ["Si", 0.6667, 0.8333, 0.2221], ["Si", 0.5, 1.0, 0.2221], ["Si", 0.6667, 0.3333, 0.2221], ["Si", 0.8333, 0.6667, 0.2221], ["Si", 0.8333, 0.1667, 0.2221], ["C", 0.1667, 0.6667, 0.236], ["C", 0.3333, 0.0, 0.236], ["C", 0.1667, 0.1667, 0.236], ["C", 0.3333, 0.5, 0.236], ["C", 0.5, 0.8333, 0.236], ["C", 0.5, 0.3333, 0.236], ["C", 0.6667, 0.6667, 0.236], ["C", 0.8333, 0.0, 0.236], ["C", 0.6667, 0.1667, 0.236], ["C", 0.8333, 0.5, 0.236], ["C", 0.0, 0.8333, 0.236], ["C", 0.0, 0.3333, 0.236], ["H", 0.1667, 0.6667, 0.2596], ["H", 0.3333, 0.0, 0.2596], ["H", 0.1667, 0.1667, 0.2596], ["H", 0.3333, 0.5, 0.2596], ["H", 0.5, 0.8333, 0.2596], ["H", 0.5, 0.3333, 0.2596], ["H", 0.6667, 0.6667, 0.2596], ["H", 0.8333, 0.0, 0.2596], ["H", 0.6667, 0.1667, 0.2596], ["H", 0.8333, 0.5, 0.2596], ["H", 0.0, 0.8333, 0.2596], ["H", 0.0, 0.3333, 0.2596], ["Hf", 0.0076, 0.9463, 0.7131], ["O", 0.8192, 0.6627, 0.6415], ["O", 0.6862, 0.8332, 0.8665], ["O", 0.1758, 0.8255, 0.6408], ["O", 0.9735, 0.8195, 0.9078], ["Hf", 0.6523, 0.7835, 0.73], ["Hf", 0.3881, 0.2799, 0.8947], ["O", 0.9827, 0.4977, 0.9622], ["O", 0.6771, 0.687, 0.913], ["O", 0.2128, 0.1075, 0.6983], ["O", 0.6494, 0.9598, 0.7105], ["O", 0.2472, 0.1305, 0.8607], ["Si", 0.9317, 0.6821, 0.8876], ["O", 0.167, 0.2173, 0.9058], ["O", 0.9292, 0.9723, 0.8003], ["O", 0.6571, 0.3935, 0.7818], ["Si", 0.593, 0.2389, 0.7646], ["O", 0.905, 0.0946, 0.8551], ["O", 0.8072, 0.6381, 0.8609], ["O", 0.2012, 0.1548, 0.7869], ["O", 0.8451, 0.9675, 0.7401], ["O", 0.4934, 0.681, 0.6912], ["O", 0.676, 0.3385, 0.6393], ["O", 0.352, 0.6812, 0.963], ["O", 0.4665, 0.0454, 0.8422], ["Hf", 0.6524, 0.6413, 0.6674], ["O", 0.4085, 0.8708, 0.682], ["O", 0.657, 0.0417, 0.8806], ["O", 0.1626, 0.3327, 0.9645], ["O", 0.0982, 0.8394, 0.6927], ["O", 0.5758, 0.4536, 0.6917], ["Hf", 0.8481, 0.8325, 0.938], ["Si", 0.7787, 0.9961, 0.8799], ["Hf", 0.0413, 0.6411, 0.6738], ["O", 0.801, 0.7876, 0.6972], ["Hf", 0.5891, 0.6003, 0.8718], ["O", 0.4814, 0.169, 0.6893], ["Si", 0.0777, 0.9821, 0.7871], ["O", 0.9735, 0.3433, 0.9159], ["O", 0.7585, 0.1979, 0.6871], ["Hf", 0.2003, 0.5454, 0.8348], ["O", 0.5073, 0.0244, 0.6387], ["Hf", 0.5033, 0.7043, 0.8021], ["O", 0.2978, 0.534, 0.7956], ["O", 0.3556, 0.1718, 0.9652], ["Hf", 0.4938, 0.6345, 0.9373], ["O", 0.8414, 0.6855, 0.9648], ["O", 0.5342, 0.7835, 0.763], ["Hf", 0.1963, 0.3296, 0.7742], ["Hf", 0.8254, 0.1411, 0.7256], ["Hf", 0.9001, 0.1402, 0.8067], ["O", 0.4917, 0.0227, 0.9618], ["Hf", 0.3925, 0.2902, 0.712], ["O", 0.1794, 0.4265, 0.8686], ["Si", 0.9915, 0.1519, 0.6551], ["O", 0.6526, 0.6074, 0.7479], ["O", 0.8625, 0.6575, 0.7864], ["O", 0.2877, 0.3665, 0.736], ["O", 0.7455, 0.1832, 0.8159], ["Hf", 0.4833, 0.8533, 0.8678], ["O", 0.1962, 0.6098, 0.691], ["Hf", 0.6873, 0.3399, 0.6812], ["O", 0.9997, 0.5098, 0.6396], ["Hf", 0.1155, 0.2239, 0.8637], ["O", 0.844, 0.1637, 0.9646], ["Si", 0.5753, 0.0638, 0.8155], ["O", 0.1895, 0.8378, 0.9631], ["O", 0.6634, 0.8132, 0.963], ["O", 0.0177, 0.5355, 0.8221], ["O", 0.0934, 0.2944, 0.8194], ["O", 0.0664, 0.9261, 0.7535], ["Si", 0.6927, 0.5606, 0.7786], ["O", 0.1288, 0.2983, 0.6417], ["O", 0.1525, 0.63, 0.9171], ["O", 0.4897, 0.1985, 0.9165], ["O", 0.9938, 0.0097, 0.9632], ["O", 0.577, 0.9099, 0.8185], ["O", 0.4668, 0.236, 0.7447], ["O", 0.3316, 0.9132, 0.8916], ["O", 0.5023, 0.5109, 0.6393], ["O", 0.1155, 0.8885, 0.8125], ["Si", 0.5004, 0.1789, 0.9511], ["O", 0.9956, 0.0132, 0.6407], ["Hf", 0.007, 0.202, 0.9374], ["O", 0.3436, 0.6662, 0.6419], ["O", 0.313, 0.136, 0.6398], ["Hf", 0.2556, 0.9415, 0.8531], ["O", 0.0683, 0.7493, 0.8643], ["O", 0.4949, 0.4981, 0.9659], ["O", 0.5158, 0.3931, 0.8627], ["O", 0.8894, 0.5374, 0.9066], ["O", 0.6617, 0.8411, 0.6424], ["Hf", 0.9531, 0.6733, 0.8242], ["Hf", 0.3059, 0.8104, 0.9317], ["O", 0.6117, 0.6008, 0.8052], ["O", 0.8674, 0.5121, 0.695], ["O", 0.9658, 0.1239, 0.6906], ["Hf", 0.6311, 0.9949, 0.6678], ["O", 0.6459, 0.3121, 0.965], ["O", 0.4292, 0.482, 0.9049], ["O", 0.444, 0.6441, 0.8484], ["O", 0.5116, 0.0979, 0.7862], ["O", 0.4541, 0.7667, 0.9091], ["O", 0.8418, 0.1436, 0.64], ["Hf", 0.2993, 0.0009, 0.6714], ["O", 0.8624, 0.0125, 0.9108], ["Si", 0.3568, 0.6982, 0.6775], ["Si", 0.9952, 0.4971, 0.9263], ["O", 0.9824, 0.2341, 0.7648], ["O", 0.7164, 0.2236, 0.7464], ["O", 0.294, 0.7649, 0.8402]]}, "definitions": "The barrier for holes is the channel's valence edge less the insulator's, and that for electrons is the insulator's conduction edge less the channel's. By our own rule, the glass's valence edge passes over one filled level for every 20 anions, which in oxides usually puts it 0.2 to 0.7 eV under the highest, and with nitrogen can put it further. Its conduction edge passes over up to as many empty levels that are spread over fewer than ten atoms.", "run_times": ["r²SCAN and HSE06 on the channel's crystal (8 atoms): 8 s on 16 vCPUs (Intel Xeon).", "melt, quench and vibrations of the glass with PET-MAD, 6 runs (102 atoms): 1,969 to 2,621 s each on 4 vCPUs (AMD EPYC).", "r²SCAN relaxation of the glass in the DFT code, 6 runs (102 atoms): 174 to 953 s each on 16 vCPUs (AMD EPYC, Intel Xeon).", "levels of the glass in the DFT code, once with HSE06 and twice with dielectric-dependent PBE0, 6 runs (102 atoms): 341 to 704 s each on 16 vCPUs (AMD EPYC, Intel Xeon).", "melt and quench of the insulator on the channel with PET-MAD, 10 runs (279 atoms): 894 to 1,581 s each on 16 vCPUs (AMD EPYC, Intel Xeon).", "r²SCAN relaxation of the stack in the DFT code, 10 runs (375 atoms): 176 to 565 s each on 16 vCPUs (AMD EPYC, Intel Xeon)."]}